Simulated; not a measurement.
{"formula": "ZrMn5Al7", "space_group": "Cm", "property": "magnetic moments under pressure", "method": {"name": "r²SCAN, from cells of slightly less and more volume with the shape and atoms relaxed, at 0 K", "program": "dft", "known_error": "In our tests of r²SCAN on three strongly magnetic metals, the net moment's fall with pressure was within 12% of the measured one in two of them, but three times too small in YFe₂, and in 29 crystals whose d ln m/d ln V was 1 or more, another meta-GGA found no magnetic order in half, and typically differed by a factor of two in the rest."}, "notes": ["r²SCAN can give V, Cr or Mn moments that are too large, or that the real metal lacks, and may then make it far too soft. In one test, on ten metals in which a third or more of the atoms were of those elements and had at least 1 μB, three bulk moduli were 24 to 43% below the measured ones, and the rest within 18%.", "The remaining notes are on the crystal's structure and ground state.", "A non-collinear magnetic order, of which none was calculated, may be lower.", "r²SCAN can give a metal moments that are too large, or that the real one lacks, and can choose the wrong order.", "r²SCAN's large moments on Mn made several metals' volumes over 5% too large in our tests."], "values": {"log_moment_slope_with_log_volume": 1.5, "hydrostatic_bulk_modulus_GPa": 95.7}, "structure": {"cell": {"a": 10.091, "b": 8.669, "c": 5.135, "beta": 120.29}, "sites": [["Zr", "2a", 0, 0, 0], ["Mn", "2a", 0.2227, 0, 0.7179], ["Mn", "4b", 0.242, 0.2475, 0.5007], ["Mn", "4b", 0.2453, 0.254, 0.0032], ["Al", "2a", 0.33, 0, 0.3072], ["Al", "2a", 0.6508, 0, 0.6579], ["Al", "2a", 0.7694, 0, 0.277], ["Al", "4b", 0.4921, 0.158, 0.0032], ["Al", "4b", 0.4951, 0.2915, 0.5096]], "relaxed_in": "r²SCAN", "starting_structure": "a calculated one from the Alexandria database"}, "ground_state": {"method": "r²SCAN", "program": "dft", "energy_above_hull_meV_per_atom": 87, "magnetic_order": "antiferromagnetic"}, "notes_on_the_results": {"notes": ["With 2% less and more volume (steps of 0.02 in ln V), and the shape and atoms relaxed, in the same magnetic order, the pressure changes by +2.00 and −1.83 GPa, which is a bulk modulus of 95.7 GPa. Each 1% of volume changes a by 0.31%, b by 0.31% and c by 0.40%, and the angles too.", "The integral of the spin density's size, which is 1.27 μB per atom, changes by −3.07% when squeezed and by +2.94% when stretched, so d ln m/d ln V is 1.50.", "The remaining notes are on the crystal's structure and ground state.", "The crystal's relaxation began in space group Imm2 with 13 atoms in the primitive cell, and didn't keep that symmetry."]}, "run_times": {"this_property": ["r²SCAN relaxation in a fixed cell, 7 runs (26 atoms, 240 k-points, spin-polarised): from 93 s to 3.6 min (both of those: 5 steps) on 16 vCPUs, summing to 18 min."]}}